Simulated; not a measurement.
{"formula": "C8H2Cu2N12O", "space_group": "C2/c", "property": "Bader charges", "method": {"name": "r²SCAN+rVV10, with Bader's analysis of the density", "program": "our DFT code", "known_error": "In our tests on over 100 crystals, our DFT code's and VASP's mean charges of an element differed by 0.01 e in the median, and by about 0.3 e at most, in perchlorates, where our DFT code's match a calculation with all the electrons."}, "notes": ["Sites are numbered by element in the order of the structure's list, and are given only where an element's atoms differ by 0.05 e or more.", "A Bader charge is not an oxidation state: in a salt it's usually smaller, and in an alloy it also counts how the atoms share the space.", "Our own script averages the atoms' charges, and gives any maximum of the density on a bond between two like atoms of a non-metal or metalloid to those atoms.", "The remaining notes are on the crystal's structure and ground state.", "Without a U, the gap in r²SCAN+rVV10 of a compound with moments on an open d shell can be several times too narrow.", "r²SCAN+rVV10 can choose the wrong magnetic order, or give one to a crystal that really has none."], "caution": "The crystal's structure or ground state is in some doubt; see the notes after the results.", "structure": {"cell": {"a": 21.516, "b": 6.778, "c": 8.756, "beta": 99.92}, "sites": [["Cu", "4a", 0, 0, 0], ["Cu", "4c", 0.25, 0.25, 0], ["C", "8f", 0.0602, 0.3703, 0.1703], ["C", "8f", 0.1306, 0.4531, 0.8487], ["C", "8f", 0.1342, 0.0918, 0.4602], ["C", "8f", 0.2076, 0.1512, 0.3053], ["O", "4e", 0, 0.8665, 0.25], ["N", "8f", 0.0372, 0.2452, 0.0887], ["N", "8f", 0.0784, 0.4786, 0.7552], ["N", "8f", 0.0873, 0.1058, 0.5101], ["N", "8f", 0.1741, 0.4112, 0.9421], ["N", "8f", 0.1882, 0.0641, 0.4193], ["N", "8f", 0.2313, 0.2215, 0.2083], ["H", "8f", 0.0349, 0.2252, 0.7502]], "relaxed_in": "r²SCAN+rVV10", "starting_structure": "a measured one from the Crystallography Open Database"}, "values": {"mean_charges_e": {"Cu": 1.3, "C": 1.82, "O": -1.2, "N": -1.43, "H": 0.61}, "charges_of_unlike_sites_e": {"N1": -1.38, "N2": -1.54, "N3": -1.37, "N4": -1.38, "N5": -1.52, "N6": -1.38}, "mean_basin_volumes_Å3": {"Cu": 9.3, "C": 7.1, "O": 15.7, "N": 18.1, "H": 2.1}}, "ground_state": {"method": "r²SCAN+rVV10", "program": "our DFT code", "energy_above_hull_meV_per_atom": 391, "magnetic_order": "ferromagnetic", "kind_of_order_is_decided_in_this_method": false}, "notes_on_the_results": {"notes": ["The remaining notes are on the crystal's structure and ground state.", "The magnetic order is undecided, since the lowest states are too close to rank with confidence.", "The gap depends on the order: in r²SCAN+rVV10 and on the same k-points, another state, with opposed spins and no net moment, has a gap that is 0.18 eV wider."]}, "run_times": {"this_property": ["Our DFT code, r²SCAN+rVV10 single point with Bader charges (50 atoms, 72 k-points, spin-polarised): 96 s on 16 vCPUs (AMD EPYC)."]}}